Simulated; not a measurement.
{"formula": "LaO", "space_group": "P6_3/m", "property": "plasma frequency and Fermi velocity", "method": {"name": "r²SCAN+rVV10", "program": "The DFT code and BoltzTraP2 26.3.1", "known_error": "In our tests on 28 metals, its plasma frequencies missed the measured ones by 13% in the median and were mostly too high, most of all in the magnets Fe and FeSn, at 1.7 and 2.6 times the measured."}, "notes": ["BoltzTraP2 interpolated the bands from 216 irreducible k-points. The sums over the Fermi surface are at 300 K, without spin–orbit coupling. The plasma frequency is Drude's, unscreened. All electrons are taken to have one mean free path λ, which isn't calculated. Correlations that make electrons heavier are left out.", "These are the figures of the magnetic order that is given, and can change much with that order.", "The remaining notes are on the crystal's structure and ground state.", "Without a U, r²SCAN+rVV10 can turn an insulating oxide or halide with moments into a metal."], "values": {"plasma_frequency_eV": 1.16, "rms_fermi_velocity_1e5_m_per_s": 1.93, "resistivity_times_mean_free_path_1e-16_ohm_m2": 72.5, "lowest_plasma_frequency_eV": 0.93, "highest_plasma_frequency_eV": 1.52, "resistivity_times_mean_free_path_along_best_axis_1e-16_ohm_m2": 41.8, "resistivity_times_mean_free_path_along_worst_axis_1e-16_ohm_m2": 115}, "structure": {"cell": {"a": 9.137, "c": 4.142}, "sites": [["La", "6h", 0.1078, 0.4127, 0.25], ["O", "6h", 0.0337, 0.6361, 0.25]], "relaxed_in": "r²SCAN+rVV10", "starting_structure": "a calculated one from the Alexandria database"}, "ground_state": {"method": "r²SCAN+rVV10", "program": "dft", "energy_above_hull_meV_per_atom": null, "magnetic_order": "antiferromagnetic", "kind_of_order_is_decided_in_this_method": false}, "notes_on_the_results": {"notes": ["The plasma frequency is 0.93 eV in the ab plane and 1.52 along c, with a root mean square of 1.16. On their own k-mesh, these sums have 0.34 states per eV and atom at the Fermi level.", "The resistivity times λ is 115 × 10⁻¹⁶ Ω m² in the ab plane and 41.8 along c, with a harmonic mean of 72.5.", "The remaining notes are on the crystal's structure and ground state.", "The magnetic order is undecided, since the lowest states are too close to rank with confidence. The spin density's absolute value adds up to 0.18 μB per formula unit, and the moments within atomic spheres, without their signs, to 0.01. Before it's relaxed, this state lies 2.0 meV per atom below the one without spin, and 2.1 on a finer k-mesh. Another pattern of the spins is too close in energy to rank, so the pattern is in doubt, and with it the bands near the Fermi level. DFT often gives a metal weak moments that the real one lacks, so this one's may not be real.", "The lowest ferrimagnetic state lies 0.1 meV per atom above this one, with the full k-points and before either is relaxed.", "The energy above the hull has no value, since the competing phases weren't searched for spins that no one atom holds, which could lower them too. The crystal's state without spin lies at least 124 meV per atom above the hull, by our list of measured and predicted phases in the same method, and perhaps much more. Another structure of this formula, one from the Materials Project in space group Fm-3m, lies 124 meV per atom below the crystal's state without spin."]}, "run_times": {"this_property": ["r²SCAN+rVV10 single point with band energies, 2 runs (12 atoms, 432 k-points, spin-polarised): 6.6 min (bands at 108 k-points) and 12 min (bands at 30 k-points) on 4 vCPUs (Intel Xeon).", "r²SCAN+rVV10 single point with band energies, 3 runs (12 atoms, 432 k-points, spin-polarised): from 2.0 min to 4.3 min (both of those: bands at 320 k-points) on 16 vCPUs (Intel Xeon), summing to 8.5 min.", "BoltzTraP2, band interpolation and Boltzmann transport, 3 runs (12 atoms): from 4 s (12 bands, 216 irreducible k-points) to 6 s (12 bands, 108 irreducible k-points) on 4 vCPUs, summing to 15 s.", "Together these used 3.5 vCPU-hours."]}}